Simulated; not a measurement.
{"formula": "CoPdAl2", "space_group": "P4/mmm", "property": "optical response and colour of a metal", "method": {"name": "r²SCAN", "program": "dft", "known_error": "In our tests on 21 metals, its reflectance near 633 nm missed the measured one by 4 percentage points in the median, but by 19 to 28 in copper, TiN and AuAl₂, and in an earlier test by 38 in VN."}, "notes": ["The spectrum is that of independent particles, without local fields or spin–orbit coupling. The free electrons' damping isn't calculated, but taken as 0.1 eV. The transitions between bands are smeared by 0.1 eV, and their lifetimes, which would smooth peaks and dips, are left out.", "A reflectance is a flat surface's at normal incidence, and the colour is that of its mirror reflection in daylight. They and ε are means over polarisations. The film is free-standing and has that mean ε, and the sunlight is AM1.5G. The sphere is far smaller than the wavelength, and a value for a range is a mean over photon energy. The dip is the lowest clear local minimum from 390 to 750 nm, and its place is only rough.", "These are the figures of the magnetic order that is given, and can change much with that order. The plasma energy and colour can be far off if the moments are false.", "The lowest plasmon is taken as the first energy at which ε₁ rises through zero with an ε₂ under 2, or under 5 if that zero is sharp. The strongest peak of energy loss can lie far higher. Over 8 eV ε₁ often grazes zero, so the plasmon can be many eV wide, and another zero could have counted. Its energy hasn't been tested against measurement.", "The remaining notes are on the crystal's structure and ground state.", "r²SCAN puts the magnetic metals Cr, Fe and Co too low in energy beside many of their compounds, so one that has been made can seem unstable, most of all where that element is among its competing phases.", "r²SCAN can give a metal moments that are too large, or that the real one lacks, and can choose the wrong order."], "values": {"unscreened_plasma_energy_of_free_electrons_eV": 6.41, "least_unscreened_plasma_energy_over_polarisations_eV": 5.54, "polarisation_of_plasmon_and_onset": "across c", "lowest_plasmon_eV": 18.49, "interband_onset_eV": null, "reflectance_percent": {"450 nm": 36, "550 nm": 34, "633 nm": 37, "650 nm": 39}, "permittivity_at_633_nm": {"ε1": 0.43, "ε2": 7.5}, "dip_in_reflectance": {"wavelength_nm": 520, "reflectance_percent": 34}, "interband_ε2": {"0.5 eV": 15, "0.75 eV": 11, "1 eV": 10, "1.25 eV": 8.7, "1.5 eV": 6.3, "2 eV": 7.1, "3 eV": 11, "5 eV": 7.8}, "colour_CIELAB": {"L*": 65, "a*": 3, "b*": -2, "C*": 4}, "sunlight_absorbed_by_an_opaque_piece_percent": 42, "daylight_through_a_10_nm_film_percent": 46, "width_of_hyperbolic_range_eV": 0.0, "absorption_of_a_small_sphere_in_water_um2_per_um3": {"400 to 700 nm": 20, "700 to 1350 nm": 9.9}, "mean_interband_ε2_from_800_to_2500_nm": 9.9}, "structure": {"cell": {"a": 2.944, "c": 5.933}, "sites": [["Co", "1a", 0, 0, 0], ["Pd", "1b", 0, 0, 0.5], ["Al", "2h", 0.5, 0.5, 0.227]], "relaxed_in": "r²SCAN", "starting_structure": "a calculated one from the Alexandria database"}, "ground_state": {"method": "r²SCAN", "program": "dft", "energy_above_hull_meV_per_atom": 15, "magnetic_order": "ferromagnetic"}, "notes_on_the_results": {"notes": ["The free electrons' plasma energy is 6.41 eV (6.8 across c and 5.5 along c). The plasmon is given for light polarised across c, where the crystal conducts best. That polarisation's ε₁ first rises through zero at 2.00 eV, but with an ε₂ of 6.3 that is too damped to count as a plasmon. The lowest zero that is sharp, or has little loss, is the plasmon at 18.49 eV.", "Up to 8 eV, the mean ε₂ of the transitions between bands has a local peak of 11 at 3.2 eV. For light polarised across c, the ε₂ of the transitions between bands is already over 1 at 0.3 eV, the lowest energy that is looked at, so no onset is given. A clear window, in which it stays under 1 just above the plasmon, is looked for only where the plasmon lies under 5 eV.", "At 633 nm, by axis, ε is −0.48 + 6.1i across c and 2.3 + 10i along c. Depending on the polarisation, it reflects 36% across c and 39% along c, a contrast of 3 points.", "Between 0.5 and 5 eV, a small sphere of it in water absorbs with its most prominent peak at 1.77 eV, where its cross-section for each volume is 30 μm² per μm³ and ε is −3.6 + 5.1i for the polarisation that absorbs most. By 5 eV that cross-section has risen further, to 46. The sphere's plasmon needs ε₁ near −3.5 and a small ε₂.", "From 3.92 eV to 4.58 eV, ε₁ is negative for one polarisation and positive for another, and that is the widest of several such stretches. But to count as hyperbolic it has to be larger in size than ε₂ in both, and no such range is 0.05 eV wide. Within that stretch it comes nearest at 4.20 eV, where ε is 1.7 + 8.3i across c and −1.9 + 9.4i along c."]}, "run_times": {"this_property": ["r²SCAN single point with independent-particle optics (4 atoms, 4,096 k-points, 49 bands, k·p interpolation between the k-points, spin-polarised): 2.1 min on 4 vCPUs (AMD EPYC)."]}}